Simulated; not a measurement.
{"formula": "V3Ga", "space_group": "Pm-3n", "property": "Raman spectrum", "method": {"name": "harmonic modes at Γ, from force constants by displacements in r²SCAN", "program": "The DFT code, with our own scripts for the modes and their symmetries", "known_error": "In our tests on 8 metals, half of 23 measured Raman lines were met within 2.1%, but three were 13 to 15% off."}, "notes": ["The lines' areas aren't calculated.", "The magnetic order has less symmetry than the atoms, and the modes are averaged over its domains, so any splitting that it causes is left out.", "Scattering by magnons is left out.", "The k-points can move a metal's low modes far: in our tests a denser mesh raised one by half in one metal, and made a large imaginary one real in another.", "The remaining notes are on the crystal's structure and ground state.", "A real form can lie above another if it is made at high pressure or temperature. DFT can also misrank two forms, as r²SCAN puts rutile above anatase, and hcp Co above bcc.", "r²SCAN can give a metal moments that are too large, or that the real one lacks, and can choose the wrong order."], "caution": "Some of these results are doubtful; see the notes after them.", "values": {"lines_allowed_by_symmetry": 2, "strongest_line_cm-1": null, "strongest_line_percent_of_area": null, "strongest_line_efficiency_1e-9_per_cm_per_sr": null, "total_efficiency_1e-9_per_cm_per_sr": null, "lines": [{"frequency_cm-1": 209, "symmetry": "T2g", "kinetic_energy_and_motion": "V 100%"}, {"frequency_cm-1": 226, "symmetry": "Eg", "kinetic_energy_and_motion": "V 100%"}], "optical_modes_by_where_symmetry_allows_them": {"Raman": "Eg + T2g", "infrared": "2T1u", "neither Raman nor infrared": "A2g + T1g + 2T2u"}}, "structure": {"cell": {"a": 4.815}, "sites": [["V", "6c", 0.25, 0, 0.5], ["Ga", "2a", 0, 0, 0]], "relaxed_in": "r²SCAN", "starting_structure": "a calculated one from the Materials Project"}, "ground_state": {"method": "r²SCAN", "program": "dft", "energy_above_hull_meV_per_atom": 29, "magnetic_order": "antiferromagnetic"}, "notes_on_the_results": {"notes": ["In frozen waves, with the same functional and other k-points, the mode nearest to the one at 209 cm⁻¹ lies at 198, so that frequency is doubtful.", "In r²SCAN the crystal has no gap, so any laser would be in resonance.", "A separate calculation of its harmonic spectrum, by frozen waves, found no imaginary mode at its own wavevectors.", "The remaining notes are on the crystal's structure and ground state.", "The crystal lies 29 meV per atom above another structure of this formula, one from our own calculations in space group Fm-3m.", "In its magnetic order, a distortion strains the crystal by up to 0.8% and shifts atoms by up to 0.05 Å, which is averaged out in the structure that is given."]}, "run_times": {"this_property": ["r²SCAN finite-difference Γ-point phonons with their ground state (8 atoms, 864 k-points, spin-polarised): 11 min on 16 vCPUs (Intel Xeon)."]}}